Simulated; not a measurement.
{"formula": "Pd2As", "space_group": "Cmc2_1", "property": "plasma frequency and Fermi velocity", "method": {"name": "r²SCAN", "program": "The DFT code and BoltzTraP2 26.3.1", "known_error": "In our tests on 28 metals, its plasma frequencies missed the measured ones by 13% in the median and were mostly too high, most of all in the magnets Fe and FeSn, at 1.7 and 2.6 times the measured."}, "notes": ["BoltzTraP2 interpolated the bands from 1295 irreducible k-points. The sums over the Fermi surface are at 300 K, without spin–orbit coupling. The plasma frequency is Drude's, unscreened. All electrons are taken to have one mean free path λ, which isn't calculated. Correlations that make electrons heavier are left out."], "structure": {"cell": {"a": 3.384, "b": 16.879, "c": 6.575}, "sites": [["Pd", "4a", 0, 0.04, 0], ["Pd", "4a", 0, 0.1677, 0.3727], ["Pd", "4a", 0, 0.3233, 0.5218], ["Pd", "4a", 0, 0.4161, 0.159], ["As", "4a", 0, 0.2016, 0.7533], ["As", "4a", 0, 0.4414, 0.7866]], "relaxed_in": "r²SCAN", "starting_structure": "a measured one from the Crystallography Open Database"}, "values": {"plasma_frequency_eV": 2.93, "rms_fermi_velocity_1e5_m_per_s": 4.3, "resistivity_times_mean_free_path_1e-16_ohm_m2": 25.9, "lowest_plasma_frequency_eV": 2.86, "highest_plasma_frequency_eV": 2.97, "resistivity_times_mean_free_path_along_best_axis_1e-16_ohm_m2": 25.1, "resistivity_times_mean_free_path_along_worst_axis_1e-16_ohm_m2": 26.7}, "ground_state": {"method": "r²SCAN", "program": "dft", "energy_above_hull_meV_per_atom": 1, "magnetic_order": "none"}, "notes_on_the_results": {"notes": ["The plasma frequency is 2.97 eV along b, 2.95 along a and 2.86 along c, with a root mean square of 2.93. On their own k-mesh, these sums have 0.28 states per eV and atom at the Fermi level.", "The resistivity times λ is 25.1 × 10⁻¹⁶ Ω m² along b, 25.8 along a and 26.7 along c, with a harmonic mean of 25.9."]}, "run_times": {"this_property": ["r²SCAN single point with band energies, 8 runs (12 atoms, 240 k-points): from 18 s (bands at 81 k-points) to 53 s (bands at 647 k-points) on 16 vCPUs (AMD EPYC), summing to 4.5 min.", "BoltzTraP2, band interpolation and Boltzmann transport, 4 runs (12 atoms): from 3 s (5 bands, 81 irreducible k-points) to 9 s (6 bands, 1,295 irreducible k-points) on 4 vCPUs (AMD EPYC), summing to 21 s.", "Together these used 73 vCPU-minutes."]}}